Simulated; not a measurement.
{"formula": "Na3Li3CoBr8", "space_group": "R-3m", "property": "altermagnetism and spin splitting", "method": {"name": "r²SCAN+U+rVV10 (U = 2.3 eV on Co)", "program": "dft", "known_error": "Its classing of a given order agreed with a second analysis for all 137 antiferromagnets in our tests, so it is as sure as the calculated order and structure."}, "notes": ["These values belong to the calculated collinear order, which may well not be the real one, and another order would have others.", "The remaining notes are on the crystal's structure and ground state.", "In our tests on five chlorides and bromides, the gap in r²SCAN with a U was up to 1.5 eV too narrow.", "r²SCAN+U+rVV10 can choose the wrong magnetic order, or give one to a crystal that really has none."], "structure": {"cell": {"a": 7.865, "c": 19.96}, "sites": [["Na", "9d", 0.5, 0, 0.5], ["Li", "9e", 0.5, 0, 0], ["Co", "3a", 0, 0, 0], ["Br", "6c", 0, 0, 0.2563], ["Br", "18h", 0.161, 0.839, 0.0735]], "relaxed_in": "r²SCAN+U+rVV10 (U = 2.3 eV on Co)", "starting_structure": "a calculated one from the Alexandria database"}, "values": {"is_altermagnet": false, "largest_spin_moment_within_a_sphere_μB": 2.69}, "ground_state": {"method": "r²SCAN+U+rVV10", "program": "dft", "energy_above_hull_meV_per_atom": 14, "magnetic_order": "antiferromagnetic"}, "notes_on_the_results": {"notes": ["In the calculated order, spins are opposed in 2/3 of the Co–Co pairs at 7.86 Å and in 2/3 at 8.06 Å. The real crystal's pattern can be another.", "It isn't an altermagnet, since a translation takes one spin's atoms to the other's, which makes the two spins' bands the same at every k-point. None of the orders that were searched is one.", "The remaining notes are on the crystal's structure and ground state.", "The spins lie 7.9 Å or more apart and hardly couple, so they would be paramagnetic at all but the lowest temperatures."]}}